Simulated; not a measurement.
{"formula": "Ti3SiC2", "space_group": "P6_3/mmc", "property": "sound speeds, the Debye temperature, and rough estimates of the thermal conductivity", "method": {"name": "Christoffel's equation for sound, starting from the crystal as relaxed in revTPSS", "program": "VASP 6.6.1", "run_in": "revTPSS", "by_quantity": ["Debye temperature, longitudinal speed of sound, transverse speed of sound: revTPSS, from the elastic constants"], "in_general": "The elastic constants, from strained cells in the ground state's own method, give the speeds and the Debye temperature. Cahill's model gives the conductivity of a glass, and Slack's formula a rough one for the crystal, with no scattering calculated and the anharmonicity guessed from Poisson's ratio. In our test on 51 measured crystals, with r²SCAN's elastic constants, Slack's was typically off by a factor of 2.6, either way. The ground state's own program gives the stresses. Our own scripts fit the elastic constants to them, and apply the published formulas."}, "values": {"longitudinal_sound_speed_of_a_polycrystal_in_km/s": 9.31, "shear_sound_speed_of_a_polycrystal_in_km/s": 5.75, "Debye_mean_of_the_sound_speeds_in_km/s": 6.33, "highest_sound_speed_in_any_direction_in_km/s": 9.49, "lowest_sound_speed_in_any_direction_in_km/s": 5.42, "acoustic_impedance_of_a_polycrystal_in_MRayl": 42.4, "Debye_temperature_from_the_elastic_constants_in_K": 826, "least_lattice_thermal_conductivity_at_300_K_by_Cahill's_model_in_W/(m_K)": 1.53, "lattice_thermal_conductivity_at_300_K_by_Slack's_formula_in_W/(m_K)": null}, "structure": {"cell": {"a": 3.056, "c": 17.632}, "sites": [["Ti", "2a", 0, 0, 0], ["Ti", "4f", "1/3", "2/3", 0.1354], ["Si", "2b", 0, 0, 0.25], ["C", "4f", "1/3", "2/3", 0.5723]], "relaxed_in": "revTPSS", "starting_structure": "a measured one from the Crystallography Open Database"}, "notes_on_the_results": {"notes": ["Sound, from the elastic constants by VASP's revTPSS: in a polycrystal 9.31 km/s lengthwise and 5.75 in shear, from a bulk modulus of 194 GPa, a shear modulus of 151 GPa and a density of 4.56 g/cm³. Its acoustic impedance is 42.4 MRayl.", "The three waves' speeds in km/s are 9.15, 6.06 and 5.66 along a; 9.03, 6.06 and 6.06 along c. Over all directions they range from 5.42 to 9.49.", "Debye temperature: 826 K, from a mean speed of 6.33 km/s, which is over the single crystal's directions and weights the slowest waves most.", "Cahill's model gives 1.53 W/(m K) at 300 K for the conductivity that its lattice would have as a glass, which is roughly the least that it could have.", "In revTPSS it is a metal, whose electrons carry and scatter heat, so Slack's estimate is left out."]}, "run_times": {"this_calculation": ["The learned potential PET-OMat, finite-difference Hessian to precondition DFT's relaxation, 4 runs (12 atoms): 11 to 12 s each on 4 vCPUs (AMD EPYC), summing to 47 s.", "VASP, revTPSS relaxation in a fixed cell for the elastic constants, 2 runs (12 atoms, 1,444 k-points): 6.1 min (3 steps) and 8.3 min (2 steps) on 16 vCPUs (AMD EPYC).", "VASP, revTPSS relaxation in a fixed cell for the elastic constants, 2 runs (12 atoms, 1,444 k-points, 3 steps): 15 to 19 min each on 32 vCPUs (AMD EPYC).", "Together these used 22 vCPU-hours."]}}